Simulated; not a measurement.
{"formula": "Mg2ZrSnO6", "space_group": "R3", "property": "electronic permittivity and Born charges", "method": {"name": "HSE06 perturbation theory, with the ions held, on the structure from r²SCAN", "program": "dft", "known_error": "In our tests of HSE06 on 19 crystals without moments, the electronic permittivity was typically 2% from the measured one, and at worst 35% too low."}, "notes": ["The indices and the reflectance, at normal incidence, hold well below the gap and above the vibrations, and the polarisability is by Clausius and Mossotti's relation. A single permittivity is a mean over directions, and the single index and the reflectance follow from the mean electronic permittivity. The principal indices are listed lowest first, and the birefringence is their spread.", "Tensors have x along a and y in the plane of a and b, and a Born tensor is that of the atom at its site's listed position, with a row for each direction of the field. An element's sites are numbered in the structure's order.", "The structure's stability wasn't tested in HSE06.", "The values leave out spin–orbit coupling.", "The remaining notes are on the crystal's structure and ground state.", "The gap in r²SCAN is typically 20 to 30% too narrow, by our tests."], "values": {"electronic_permittivity": 3.68, "refractive_index": 1.92, "principal_refractive_indices": [1.906, 1.926, 1.926], "birefringence": 0.02, "reflectance_below_the_gap": 0.099, "electronic_polarisability_Å3_per_formula_unit": 12.8, "electronic_permittivity_tensor": [[3.71, 0, 0], [0, 3.71, 0], [0, 0, 3.63]], "born_charges_e": [{"site": "Mg1", "mean": 2.08, "tensor": [[2.08, -0.19, 0], [0.19, 2.08, 0], [0, 0, 2.07]]}, {"site": "Mg2", "mean": 2.07, "tensor": [[2.14, 0.15, 0], [-0.15, 2.14, 0], [0, 0, 1.92]]}, {"site": "Zr", "mean": 5.18, "tensor": [[5.25, -0.59, 0], [0.59, 5.25, 0], [0, 0, 5.02]]}, {"site": "Sn", "mean": 4.36, "tensor": [[4.3, 0.56, 0], [-0.56, 4.3, 0], [0, 0, 4.48]]}, {"site": "O1", "mean": -2.24, "tensor": [[-1.9, -0.11, 0.05], [-0.17, -2.52, -0.74], [0.06, -0.72, -2.29]]}, {"site": "O2", "mean": -2.32, "tensor": [[-2.45, 0.56, -0.57], [0.58, -2.31, 0.6], [-0.58, 0.73, -2.21]]}]}, "structure": {"cell": {"a": 5.262, "c": 14.176}, "sites": [["Mg", "3a", 0, 0, 0], ["Mg", "3a", 0, 0, 0.4961], ["Zr", "3a", 0, 0, 0.2098], ["Sn", "3a", 0, 0, 0.7063], ["O", "9b", 0.0338, 0.3601, 0.7713], ["O", "9b", 0.0349, 0.6695, 0.2725]], "relaxed_in": "r²SCAN", "starting_structure": "a calculated one from the Alexandria database"}, "ground_state": {"method": "r²SCAN", "program": "dft", "energy_above_hull_meV_per_atom": 35, "magnetic_order": "none"}, "run_times": {"this_property": ["HSE06 single point (10 atoms, 25 k-points): 7 s on 16 vCPUs (Intel Xeon).", "HSE06 DFPT permittivity and Born charges with their ground state (10 atoms, 25 k-points, further k-points of its own for the field's response): 16 s on 16 vCPUs (AMD EPYC).", "Together these used 6.1 vCPU-minutes."]}}